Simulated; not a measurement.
{"formula": "YbTe", "space_group": "Fm-3m", "property": "the optical frequencies, with the atoms that move in each", "method": {"name": "lattice dynamics at Γ, starting from the crystal as relaxed in OFR2", "program": "VASP 6.6.1", "run_in": "OFR2", "as_run": ["VASP calculated the vibrations at Γ from displacements in OFR2, for the relaxed crystal."], "in_general": "The harmonic frequencies at the zone centre of the primitive cell are calculated in the ground state's own method and magnetic order, for a metal or an insulator. They leave out the longitudinal shift, anharmonicity and the rest of the zone, so they can't show that a crystal is stable. Against 15 or more crystals' measurements, r²SCAN's and HSE06's highest frequency was typically 2 or 3% off, more if soft. Our DFT code gives the force constants, or VASP the forces on displaced atoms, from which our own scripts take them. The scripts impose the crystal's symmetry and the acoustic sum rule, and find the modes."}, "notes": ["VASP calculated the vibrations at Γ from displacements in OFR2, for the relaxed crystal."], "values": {"lowest_optical_vibration_at_Γ_in_cm⁻¹": 125, "highest_vibration_at_Γ_without_the_longitudinal_shift_in_cm⁻¹": 125}, "structure": {"cell": {"a": 6.176}, "sites": [["Yb", "4a", 0, 0, 0], ["Te", "4b", 0.5, 0.5, 0.5]], "relaxed_in": "OFR2", "starting_structure": "a measured one from the Crystallography Open Database"}, "notes_on_the_results": {"notes": ["Optical vibrations at Γ in cm⁻¹: 125 (×3). Its kinetic energy is 58% Te and 42% Yb.", "Each element's frequency in cm⁻¹, if one of its atoms moved in every primitive cell, all in step, with the other atoms held, as a root mean square over sites and directions: Yb 81 and Te 95. The root mean square of all the frequencies at Γ, with the three acoustic ones as zero, is 88 cm⁻¹."]}, "run_times": {"this_calculation": ["VASP, OFR2 forces in one displaced cell for Γ phonons, 4 runs (2 atoms, 15×15×15 k-mesh): 1.9 to 3.0 min each on 16 vCPUs, summing to 9.6 min."]}}